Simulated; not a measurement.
{"formula": "Ca4OCl6", "space_group": "P6_3mc", "property": "Seebeck coefficient against doping and temperature", "of": {"carriers": "holes"}, "method": {"name": "Boltzmann equation at a constant relaxation time, on HSE06's bands with spin–orbit coupling, as our own script fitted them to its levels and r²SCAN's", "program": "The DFT code and BoltzTraP2 26.3.1", "known_error": "In our only tests with gaps over 1 eV in r²SCAN, on three oxides and TiCoSb, whose gaps reach 2.2 eV, it fell short of all 14 measured coefficients, typically by a third."}, "notes": ["BoltzTraP2 interpolated the bands from 71 k-points that symmetry leaves distinct, and misses further points near the edges by about 6 meV.", "Each mass is that of one parabolic band with as many holes and the same conductivity or Seebeck coefficient.", "The values without an axis are for grains of all orientations side by side.", "While one sign of carrier conducts, the coefficient depends on how the relaxation time changes with energy, and not on its length. The second set of values has scattering in proportion to the density of states, which in doped crystals missed measurements by more, nearly always falling short, and sometimes had the wrong sign.", "Doping only moves the Fermi level in the static crystal's bands, which is crude at 10²¹ per cm³. Phonon drag and polarons are left out, and whether the crystal can be so doped or so heated isn't calculated.", "The remaining notes are on the crystal's structure and ground state.", "The gap of a halide in r²SCAN is typically 25 to 35% too narrow, by our tests."], "caution": "Some of these results are doubtful; see the notes after them.", "structure": {"cell": {"a": 9.055, "c": 6.849}, "sites": [["Ca", "2b", "1/3", "2/3", 0], ["Ca", "6c", 0.1985, 0.8015, 0.4267], ["O", "2b", "1/3", "2/3", 0.3209], ["Cl", "6c", 0.1372, 0.8628, 0.0425], ["Cl", "6c", 0.4635, 0.5365, 0.7178]], "relaxed_in": "r²SCAN", "starting_structure": "a calculated one from the Materials Project"}, "values": {"seebeck_coefficient_microvolt_per_K": null}, "ground_state": {"method": "r²SCAN", "program": "dft", "energy_above_hull_meV_per_atom": 0, "magnetic_order": "none"}, "notes_on_the_results": {"notes": ["The fit to HSE06's levels misses by more than our check allows. The interpolation puts a band edge 72 meV beyond every calculated level, which is more than our check allows. So the figures are only a guide, and aren't counted as this crystal's values.", "The holes are so heavy that they may hop rather than move in bands, which the calculation assumes.", "The bands are r²SCAN's, corrected by a fit to HSE06's own levels at 51 k-points. Near the edges the fit misses a point that is left out of it by about 80 meV, on average.", "The bands have a gap of 6.70 eV, against a gap of 6.11 eV in r²SCAN with spin–orbit coupling.", "Within 0.3 eV of their top, the valence bands have maxima at M (3 valleys), at H (2 valleys, 0.06 eV lower), at Γ (one valley, 0.06 eV lower), at H (2 valleys, 0.08 eV lower) and further off at other points. Near the conduction band's bottom the fit misses one of HSE06's own levels by 289 meV. Valleys with a barrier of under 15 meV between them count as one.", "The highest power factor is sought among the dopings of 10¹⁷ to 10²¹ per cm³ that give the coefficient the carriers' own sign, and leave the Fermi level within 0.5 eV of the gap. At 600 and 900 K it is still rising at one of those limits."]}, "run_times": {"this_property": ["r²SCAN+SOC single point with band energies, 7 runs (22 atoms, 36 k-points): from 22 s (bands at 4 k-points) to 78 s (bands at 39 k-points) on 16 vCPUs, summing to 5.9 min.", "Gaussian-process model of a hybrid's correction to the bands, 5 runs: 1 to 3 s each on 4 vCPUs (AMD EPYC), summing to 10 s.", "HSE06+SOC single point with band energies, 7 runs (22 atoms, 12 k-points, light settings): from 4.2 min (bands at 6 k-points) to 6.9 min (bands at 9 k-points) on 32 vCPUs (Intel Xeon), summing to 36 min.", "BoltzTraP2, band interpolation and Boltzmann transport (22 atoms, 58 bands, 71 irreducible k-points): 21 s on 4 vCPUs (AMD EPYC).", "BoltzTraP2, band interpolation and search for valleys (22 atoms, 58 bands, 71 irreducible k-points): 8 s on 4 vCPUs (AMD EPYC).", "Together these used 21 vCPU-hours."]}}